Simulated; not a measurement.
{"formula": "Ti5NiIr4", "space_group": "P4/mmm", "property": "Mössbauer parameters", "of": {"nucleus": "193Ir"}, "method": {"name": "r²SCAN", "program": "dft", "known_error": "These runs use's own PAW data, which differ from the ground state's."}, "notes": ["Spin–orbit coupling is left out, which can move the gradients at and beside Ir. In our tests it moved some heavy elements' by next to nothing, and Bi's in Bi₂Se₃ by over half."], "structure": {"cell": {"a": 2.941, "c": 16.838}, "sites": [["Ti", "1a", 0, 0, 0], ["Ti", "2g", 0, 0, 0.2054], ["Ti", "2g", 0, 0, 0.4083], ["Ni", "1d", 0.5, 0.5, 0.5], ["Ir", "2h", 0.5, 0.5, 0.1042], ["Ir", "2h", 0.5, 0.5, 0.3086]], "relaxed_in": "r²SCAN", "starting_structure": "a calculated one from the Alexandria database"}, "values": {"sites": {"Ir1": {"isomer_shift_mm_per_s": 1.29, "quadrupole_splitting_mm_per_s": 0.96, "Vzz_1e21_V_per_m2": 6.2, "asymmetry": 0, "Vzz_axis": "along c"}, "Ir2": {"isomer_shift_mm_per_s": 1.38, "quadrupole_splitting_mm_per_s": 0.36, "Vzz_1e21_V_per_m2": 2.33, "asymmetry": 0, "Vzz_axis": "along c"}}, "mean_isomer_shift_mm_per_s": 1.33}, "ground_state": {"method": "r²SCAN", "program": "dft", "energy_above_hull_meV_per_atom": 49, "magnetic_order": "none"}, "notes_on_the_results": {"notes": ["The parameters are for atoms at rest. Velocities are for the γ ray of 73 keV. The splitting has the sign of eQVzz, for the ground level's tabulated quadrupole moment Q of +751 mb (Stone, IAEA, INDC(NDS)-0833, 2021). A site's number counts its element's sites in the structure's order.", "By Löwdin's projections in the DFT code, Ir1's d orbitals hold 8.00 electrons, and dxy + dx²−y² − (dxz + dyz)/2 − dz² is −0.11, with z along the axis of Vzz; Ir2's d orbitals hold 7.99 electrons, and dxy + dx²−y² − (dxz + dyz)/2 − dz² is −0.06, with z along the axis of Vzz. These counts move charge from anions to cations, so they compare only between sites with like neighbours, and to about 0.03 electron. A positive imbalance makes Vzz more positive, but uneven p orbitals, which aren't counted, often outweigh it.", "The isomer shift is against Ir metal, from the density at the nucleus by a straight line that is fitted to the measured shifts of 7 sites. So few sites make the known error itself unsure, and five of them are complex ions, which we calculated in salts of our own choice."]}, "run_times": {"this_property": ["r²SCAN single point with electric field gradients (10 atoms, 2,700 k-points): 2.5 min on 4 vCPUs (Intel Xeon).", "r²SCAN single point with electric field gradients on a coarser k-mesh as a check (10 atoms, 1,350 k-points): 72 s on 4 vCPUs (Intel Xeon).", "r²SCAN single point (10 atoms, 576 k-points): 48 s on 4 vCPUs (Intel Xeon).", "Together these used 18 vCPU-minutes."]}}